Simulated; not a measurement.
{"series": "Selective deposition: TiCl₄ [titanium tetrachloride], with no inhibitor, on two surfaces. The first is bare TiN(100), and the second is each member in turn", "what_changes": "the second surface", "about": "These values are gathered from the members' own records, and the series may have further members that aren't given here. A pair of members is compared in the methods that have both. The methods disagree on it if two put it in opposite orders, each by more than any stated margin, and it's otherwise too close to tell if one is within that margin. Signs are counted likewise. A percentage is null where the mean size is within the margin. Agreement between methods doesn't show that they're right.", "quantities": [{"quantity": "log₁₀ of the precursor's uptake on the first surface over that on the second, at 250 °C", "methods_and_checks": ["Plane-wave PAW DFT, on periodic slabs. Learned potentials quenched any glass and proposed the poses and paths, and r²SCAN+rVV10 refined the lowest, so it gives the structures, bond lengths and charges. The other functionals' energies are single points on those structures, with hybrids only where the slab has a gap. A lower pose or path may exist, and only a few sorts of first reaction were searched. Rates are by transition-state theory, with the precursor at 10 Pa, and some vibrations only estimated. They can't exceed the collisions, so methods that reach that limit agree whatever their barriers. The precursor's uptake is how often an empty site gains it for at least a second. Where the bound molecule stays that long, every collision is assumed to count, less any that a calculated saddle before that state turns back. Otherwise it's the collisions times the chance of its likeliest reaction that leaves its central atom there. It has a range where a product can fall back or carry that atom off, or where the whole molecule, if it ignored its neighbours, would fill most sites but leaves within a second, as the further step that uses that state up takes a second or no time. Where r²SCAN+rVV10 has a by-product leave within that second, its calculated exit is the further step, and gives no range. A method that gives a member such a range has no value for it, so the tallies leave it out, and can overstate the agreement. An H that splits off on a metal is assumed not to return. rev-vdW-DF2 and optB88-vdW are close kin, so their agreement shows little. A star marks what is bound to the surface, and ·H a molecule or ligand that has taken up a hydrogen. This method's transition states missed our check against measurements: r²SCAN+rVV10 put 18 of 19, mostly of small molecules on silicon and metals, lower against the gas than experiments do, and was off by 0.38 eV on average (76% of their mean size, or 3.7 decades in a rate at 250 °C), and rev-vdW-DF2 by 0.30 eV (59%). A second check judged r²SCAN+rVV10's mean errors by pass marks that we fixed beforehand. Its measurements are mostly of small molecules, and its desorptions mostly of weakly bound ones, near 200 K. The 55 free-energy barriers to desorption from metals were 22% off, mostly too high, which passes, but is no better than guessing one value for all (rev-vdW-DF2 was 30% off, mostly too low, and misses). Without Au and Ag r²SCAN+rVV10's error is 32%, which would miss. The 31 on bare oxides and graphite were 18% off, which passes (rev-vdW-DF2 was 29% off, and misses). The 20 prefactors of desorption were 1.5 decades off, mostly too high, which only just passes, but is no better than guessing one value for all. The 16 free-energy barriers to a first reaction on metals were 26% off, mostly too low, which misses (rev-vdW-DF2 was 26% off, mostly too low, and misses). The 14 free-energy barriers to a layer's decomposition on metals were 51% off, mostly too high, which misses, and is no better than guessing one value for all (rev-vdW-DF2 was 50% off, and misses). The worst was four times too high, in a perfect layer that left its fragments no free site, and 3 more layers gave no value. The 10 chances that a precursor reacts at a collision were 4.2 decades off, too high in 8, which misses, and is no better than guessing one value for all (rev-vdW-DF2 was 4.0 decades off, too high in 8, and misses). About half of those references are our estimates from the dose that saturates a face, whereas the calculation is for its best site. The 12 chances that H₂ or CH₄ reacts at a collision with a metal were 1.6 decades off, too high in 12, which passes (rev-vdW-DF2 was 1.0 decades off, too high in 10, and passes). The 43 full layers' densities were 27% off, which misses. On metals the outcome was right for 42 of 43 molecules that react on heating, and 18 of 27 that leave whole, which misses. Another 5 of its slowest cases hadn't ended. No rate was checked for a precursor of Mo, Ru or Hf, on a native oxide, or for any precursor on a layer. Such calculations failed our test of whether they predict a measured selectivity. A kinetic rule, which we fixed beforehand, turned their energies into a call of growth on one surface, on the other, or with no selectivity. It was right for 22 of 50 published cases (44%), where always saying “no selectivity” is right for 25. Of the 25 selective cases it got 6 and had 3 backwards, and it called 9 of the other 25 selective. Where all the functionals agreed it was right for 19 of 38. On 24 further cases it got 11, as does that same guess. This tests the slabs, the energies and that rule together, and says nothing of any one energy's accuracy. The simpler comparisons of rates that are given here weren't tested themselves, and neither they nor the methods' agreement should be read as a forecast of whether or where a film grows. Each surface is one small, ideal patch, which is taken to stay as it is. A rate is that of the most reactive site that was found, however scarce, so a face with few such sites can seem as reactive as one with many. Steps, grain boundaries, dirt, later reactions, the precursor's decomposition in the gas and the growth of nuclei are left out, so a ratio of first steps' rates isn't a film's selectivity."], "members": [{"member": "amorphous Al₂O₃ with 7.2 OH per nm²", "note": "By r²SCAN+rVV10, on TiN(100) the precursor binds by 4.4 eV and stays, and is assumed to be taken up at every collision, which is an upper limit, as any barrier on its way in is left out. On Al₂O₃ the precursor is taken up by reacting (O–H* + TiCl₄ → O–TiCl₃* + HCl), at about 10^4 s⁻¹. Its calculated uptake is within tenfold on the two by all 3 methods. It's over 1 s⁻¹ on both by all 3 methods.", "r²SCAN+rVV10": 0.0, "rev-vdW-DF2": 0.1, "optB88-vdW": 0.0}, {"member": "amorphous HfO₂ with 6.7 OH per nm²", "note": "By r²SCAN+rVV10, on TiN(100) the precursor binds by 4.4 eV and stays, and is assumed to be taken up at every collision, which is an upper limit, as any barrier on its way in is left out. On HfO₂ the precursor binds by 2.2 eV and stays, and is taken up over a saddle on its way in, at about 10^4 s⁻¹. On HfO₂ its bound state already has a bond far longer than in the gas, and so is partly reacted. Its calculated uptake is within tenfold on the two by all 3 methods. It's over 1 s⁻¹ on both by all 3 methods. Its binding on HfO₂ has these doubts. One of the face's protons moved to, or well towards, another atom under the bound molecule. The binding includes that, and no barrier to it was searched for. The bound molecule has a bond far longer than in the gas (Ti–Cl, by 23%), so it's only loosely called whole.", "r²SCAN+rVV10": 0.0, "rev-vdW-DF2": 0.0, "optB88-vdW": 0.0}, {"member": "amorphous TiO₂ with 4.1 OH per nm²", "note": "By r²SCAN+rVV10, on TiN(100) the precursor binds by 4.4 eV and stays, and is assumed to be taken up at every collision, which is an upper limit, as any barrier on its way in is left out. On TiO₂ the precursor is taken up by reacting (O–H* + TiCl₄ → O–TiCl₃* + HCl), at about 10^4 s⁻¹. On TiO₂ part of that reaction's way has no calculated top, so the rate may be too high. Its calculated uptake is within tenfold on the two by all 3 methods. It's over 1 s⁻¹ on both by all 3 methods. Its binding on TiO₂ has these doubts. The bound molecule has a bond far longer than in the gas (Ti–Cl, by 22%), so it's only loosely called whole. Its reaction on TiO₂ has these doubts. One of its bonds parts where no saddle was located, so its saddle is that of another stage.", "r²SCAN+rVV10": 0.0, "rev-vdW-DF2": 0.0, "optB88-vdW": 0.0}, {"member": "methylated amorphous SiO₂ (a model of SiOCH), with 2.8 Si–CH₃ and 1.4 OH per nm²", "note": "By r²SCAN+rVV10, on TiN(100) the precursor binds by 4.4 eV and stays, and is assumed to be taken up at every collision, which is an upper limit, as any barrier on its way in is left out. On SiOCH the precursor is taken up by reacting (O–H* + TiCl₄ → O–TiCl₃* + HCl), at about 10^0 s⁻¹. Its calculated uptake is at least tenfold faster on TiN(100) by all 3 methods. It's over 1 s⁻¹ on both by r²SCAN+rVV10 and optB88-vdW.", "r²SCAN+rVV10": 3.9, "rev-vdW-DF2": 4.5, "optB88-vdW": 2.9}], "agreement": {"margin": 1.0, "all methods": {"on_each_member's_sign": {"agree": 1, "disagree": 0, "too_close_to_tell": 3}, "on_each_pair's_order": {"agree": 3, "disagree": 0, "too_close_to_tell": 3}}, "rev-vdW-DF2 against r²SCAN+rVV10": {"on_each_member's_sign": {"agree": 1, "disagree": 0, "too_close_to_tell": 3}, "on_each_pair's_order": {"agree": 3, "disagree": 0, "too_close_to_tell": 3}, "mean_difference": 0.175, "mean_absolute_difference_as_percent_of_the_mean_size": null, "mean_absolute_difference_in_changes_between_members_as_percent_of_their_mean_size": 16.2}, "optB88-vdW against r²SCAN+rVV10": {"on_each_member's_sign": {"agree": 1, "disagree": 0, "too_close_to_tell": 3}, "on_each_pair's_order": {"agree": 3, "disagree": 0, "too_close_to_tell": 3}, "mean_difference": -0.25, "mean_absolute_difference_as_percent_of_the_mean_size": null, "mean_absolute_difference_in_changes_between_members_as_percent_of_their_mean_size": 25.6}}}, {"quantity": "the precursor's binding energy on the first clean surface less that on the second, in eV, which is negative where the first binds it more strongly", "methods_and_checks": ["Plane-wave PAW DFT, on periodic slabs. Learned potentials quenched any glass and proposed the poses and paths, and r²SCAN+rVV10 refined the lowest, so it gives the structures, bond lengths and charges. The other functionals' energies are single points on those structures, with hybrids only where the slab has a gap. A lower pose or path may exist, and only a few sorts of first reaction were searched. This method's transition states missed our check against measurements: r²SCAN+rVV10 put 18 of 19, mostly of small molecules on silicon and metals, lower against the gas than experiments do, and was off by 0.38 eV on average (76% of their mean size, or 3.7 decades in a rate at 250 °C), and rev-vdW-DF2 by 0.30 eV (59%). A second check judged r²SCAN+rVV10's mean errors by pass marks that we fixed beforehand. Its measurements are mostly of small molecules, and its desorptions mostly of weakly bound ones, near 200 K. The 55 free-energy barriers to desorption from metals were 22% off, mostly too high, which passes, but is no better than guessing one value for all (rev-vdW-DF2 was 30% off, mostly too low, and misses). Without Au and Ag r²SCAN+rVV10's error is 32%, which would miss. The 31 on bare oxides and graphite were 18% off, which passes (rev-vdW-DF2 was 29% off, and misses). The 20 prefactors of desorption were 1.5 decades off, mostly too high, which only just passes, but is no better than guessing one value for all. The 16 free-energy barriers to a first reaction on metals were 26% off, mostly too low, which misses (rev-vdW-DF2 was 26% off, mostly too low, and misses). The 14 free-energy barriers to a layer's decomposition on metals were 51% off, mostly too high, which misses, and is no better than guessing one value for all (rev-vdW-DF2 was 50% off, and misses). The worst was four times too high, in a perfect layer that left its fragments no free site, and 3 more layers gave no value. The 10 chances that a precursor reacts at a collision were 4.2 decades off, too high in 8, which misses, and is no better than guessing one value for all (rev-vdW-DF2 was 4.0 decades off, too high in 8, and misses). About half of those references are our estimates from the dose that saturates a face, whereas the calculation is for its best site. The 12 chances that H₂ or CH₄ reacts at a collision with a metal were 1.6 decades off, too high in 12, which passes (rev-vdW-DF2 was 1.0 decades off, too high in 10, and passes). The 43 full layers' densities were 27% off, which misses. On metals the outcome was right for 42 of 43 molecules that react on heating, and 18 of 27 that leave whole, which misses. Another 5 of its slowest cases hadn't ended. No rate was checked for a precursor of Mo, Ru or Hf, on a native oxide, or for any precursor on a layer. These are calculated steps on ideal slabs, and no forecast of whether or where a film grows, even where the methods agree. A rule that we built on such steps called 22 of 50 published cases of selective deposition rightly (44%), where always saying “no selectivity” gets 25."], "members": [{"member": "amorphous Al₂O₃ with 7.2 OH per nm²", "r²SCAN+rVV10": -2.79, "rev-vdW-DF2": -2.57, "optB88-vdW": -2.49}, {"member": "amorphous HfO₂ with 6.7 OH per nm²", "note": "Its binding on HfO₂ has these doubts. One of the face's protons moved to, or well towards, another atom under the bound molecule. The binding includes that, and no barrier to it was searched for. The bound molecule has a bond far longer than in the gas (Ti–Cl, by 23%), so it's only loosely called whole.", "r²SCAN+rVV10": -2.15, "rev-vdW-DF2": -2.08, "optB88-vdW": -2.07}, {"member": "amorphous TiO₂ with 4.1 OH per nm²", "note": "Its binding on TiO₂ has these doubts. The bound molecule has a bond far longer than in the gas (Ti–Cl, by 22%), so it's only loosely called whole.", "r²SCAN+rVV10": -2.83, "rev-vdW-DF2": -2.61, "optB88-vdW": -2.58}, {"member": "methylated amorphous SiO₂ (a model of SiOCH), with 2.8 Si–CH₃ and 1.4 OH per nm²", "r²SCAN+rVV10": -3.8, "rev-vdW-DF2": -3.41, "optB88-vdW": -3.36}], "agreement": {"margin": 0.05, "all methods": {"on_each_member's_sign": {"agree": 4, "disagree": 0}, "on_each_pair's_order": {"agree": 5, "disagree": 0, "too_close_to_tell": 1}}, "rev-vdW-DF2 against r²SCAN+rVV10": {"on_each_member's_sign": {"agree": 4, "disagree": 0}, "on_each_pair's_order": {"agree": 5, "disagree": 0, "too_close_to_tell": 1}, "mean_difference": 0.225, "mean_absolute_difference_as_percent_of_the_mean_size": 7.8, "mean_absolute_difference_in_changes_between_members_as_percent_of_their_mean_size": 19.2}, "optB88-vdW against r²SCAN+rVV10": {"on_each_member's_sign": {"agree": 4, "disagree": 0}, "on_each_pair's_order": {"agree": 5, "disagree": 0, "too_close_to_tell": 1}, "mean_difference": 0.267, "mean_absolute_difference_as_percent_of_the_mean_size": 9.2, "mean_absolute_difference_in_changes_between_members_as_percent_of_their_mean_size": 22.6}}}]}